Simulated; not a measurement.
{"formula": "Sr2MgBr6", "space_group": "P2_1/c", "property": "effective masses", "method": {"name": "r²SCAN+rVV10 without spin–orbit coupling or phonons, as the bare bands' conductivity masses, averaged over each edge's carriers at 300 K", "program": "The DFT code and BoltzTraP2 26.3.1", "known_error": "In our tests against HSE06 with spin–orbit coupling, r²SCAN's mean masses were 8% off for the electrons of 12 semiconductors and 13% off for the holes of nine, which were mostly too light."}, "notes": ["A carrier's mass is the harmonic mean over directions.", "The distance to the next band is the least at one k-point, among the states within 0.1 eV of the edge.", "The remaining notes are on the crystal's structure and ground state.", "The gap of a halide in r²SCAN+rVV10 is typically 25 to 35% too narrow, by our tests."], "values": {"electron_mass_mₑ": 0.31, "electron_masses_by_direction_mₑ": {"along b": 0.3, "at 15° from [10−1]": 0.31, "at 20° from [101]": 0.33}, "electron_density_of_states_mass_mₑ": 0.31, "effective_density_of_conduction_states_at_300_K_per_cm3": 4.3e+18, "conduction_bottom_at": "Γ", "distance_to_the_next_conduction_band_eV": 0.75, "hole_mass_mₑ": 1.8, "hole_masses_by_direction_mₑ": {"at 13° from c": 0.99, "along b": 3.1, "at 13° from the normal to the bc plane": 3.4}, "hole_density_of_states_mass_mₑ": 2.1, "effective_density_of_valence_states_at_300_K_per_cm3": 7.4e+19, "valence_top_at": "Γ", "distance_to_the_next_valence_band_eV": 0.03}, "structure": {"cell": {"a": 6.84, "b": 7.854, "c": 11.88, "beta": 123.97}, "sites": [["Sr", "4e", 0.2866, 0.1089, 0.7469], ["Mg", "2a", 0, 0, 0], ["Br", "4e", 0.135, 0.0284, 0.2534], ["Br", "4e", 0.2185, 0.6949, 0.0562], ["Br", "4e", 0.3816, 0.1706, 0.0573]], "relaxed_in": "r²SCAN+rVV10", "starting_structure": "a calculated one from the Alexandria database"}, "ground_state": {"method": "r²SCAN+rVV10", "program": "dft", "energy_above_hull_meV_per_atom": 0, "magnetic_order": "none"}, "run_times": {"this_property": ["r²SCAN+rVV10 single point with band energies, 6 runs (18 atoms, 24 k-points): from 10 s (bands at 39 k-points) to 27 s (bands at 320 k-points) on 16 vCPUs (AMD EPYC), summing to 1.8 min.", "BoltzTraP2, band interpolation and Boltzmann transport (18 atoms, 9 bands, 427 irreducible k-points): 18 s on 4 vCPUs (AMD EPYC).", "Together these used 29 vCPU-minutes."]}}